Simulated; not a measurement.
{"formula": "CsTl4Br5", "space_group": "Immm", "property": "Bader charges", "method": {"name": "r²SCAN+rVV10, with Bader's analysis of the density", "program": "our DFT code", "known_error": "In our tests on over 100 crystals, our DFT code's and VASP's mean charges of an element differed by 0.01 e in the median, and by about 0.3 e at most, in perchlorates, where our DFT code's match a calculation with all the electrons."}, "notes": ["Sites are numbered by element in the order of the structure's list, and are given only where an element's atoms differ by 0.05 e or more.", "A Bader charge is not an oxidation state: in a salt it's usually smaller, and in an alloy it also counts how the atoms share the space.", "Our own script averages the atoms' charges, and gives any maximum of the density on a bond between two like atoms of a non-metal or metalloid to those atoms.", "The values leave out spin–orbit coupling.", "The remaining notes are on the crystal's structure and ground state.", "Without spin–orbit coupling, the gap in r²SCAN+rVV10 of a halide of Tl or Pb is typically about 10% too narrow.", "With spin–orbit coupling a gap in r²SCAN+rVV10 is usually too narrow, so it needn't be nearer the real one than the gap without."], "values": {"mean_charges_e": {"Cs": 0.82, "Tl": 0.67, "Br": -0.7}, "charges_of_unlike_sites_e": {"Br1": -0.73, "Br2": -0.72, "Br3": -0.68}, "mean_basin_volumes_Å3": {"Cs": 38.5, "Tl": 33.8, "Br": 40.9}}, "structure": {"cell": {"a": 4.734, "b": 6.741, "c": 23.806}, "sites": [["Cs", "2a", 0, 0, 0], ["Tl", "4i", 0, 0, 0.206], ["Tl", "4i", 0, 0, 0.3989], ["Br", "2d", 0.5, 0, 0.5], ["Br", "4j", 0.5, 0, 0.1115], ["Br", "4j", 0.5, 0, 0.3045]], "relaxed_in": "r²SCAN+rVV10", "starting_structure": "a calculated one from the Alexandria database"}, "ground_state": {"method": "r²SCAN+rVV10", "program": "our DFT code", "energy_above_hull_meV_per_atom": 44, "magnetic_order": "none"}, "run_times": {"this_property": ["Our DFT code, r²SCAN+rVV10 single point with Bader charges (10 atoms, 120 k-points): 57 s on 4 vCPUs (Intel Xeon)."]}}